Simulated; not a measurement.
{"formula": "Nb3Ir5", "space_group": "Cmmm", "property": "magnetic ground state among collinear orders", "method": {"name": "r²SCAN", "program": "dft", "known_error": "On metals with no moment on V to Ni or in an f shell in our tests, it told rightly whether a magnet has a net moment or is an antiferromagnet in 4 of 7, gave moments to 7 of 18 that have no magnetic order, and made weak magnets' moments several times too large. Its competing phases and elements may have used any of our builds. Put on one zero, their energies agreed within 0.13 meV per atom in nine of ten, but about one magnetic run in fifty ended in another state."}, "notes": ["The moments are spins alone, and a site's is that within a sphere whose radius is about 0.4 of its atom's shortest bond.", "A label such as Nb1 counts that element's sites, in the structure's order.", "The values with spin–orbit coupling rest on a further run, with no atom moved and the spins started along c. All the others leave it out."], "caution": "Some of these results are doubtful; see the notes after them.", "structure": {"cell": {"a": 7.781, "b": 8.01, "c": 3.961}, "sites": [["Nb", "2a", 0, 0, 0], ["Nb", "4j", 0, 0.2676, 0.5], ["Ir", "2b", 0.5, 0, 0], ["Ir", "4e", 0.25, 0.25, 0], ["Ir", "4h", 0.2463, 0, 0.5]], "relaxed_in": "r²SCAN", "starting_structure": "a calculated one from the Alexandria database"}, "values": {"magnetic_order": "antiferromagnetic", "kind_of_order_is_decided_in_this_method": false, "net_moment_μB_per_formula_unit": 0.0, "site_moments_μB": {"Nb1": [0.28, -0.28], "Nb2": [0.08, -0.08], "Ir2": [0.04, -0.04, 0.0]}, "with_spin_orbit": {"sizes_of_spin_moments_μB": {"Nb": {"from": 0.09, "to": 0.28}}}, "without_it_on_the_same_k_points": {"sizes_of_spin_moments_μB": {"Nb": {"from": 0.09, "to": 0.29}}}, "list_of_orders": [{"order": "the ground state's order (spins opposed in none of the Nb1–Nb1 pairs at 3.96 Å and half at 5.58 Å)", "energy_meV_per_magnetic_atom": -2.0}, {"order": "parallel spins", "energy_meV_per_magnetic_atom": 0}, {"order": "spins opposed in none of the Nb1–Nb1 pairs at 3.96 Å and all at 5.58 Å", "energy_meV_per_magnetic_atom": 0.5}, {"order": "spins opposed in all of the Nb1–Nb1 pairs at 3.96 Å and half at 5.58 Å", "energy_meV_per_magnetic_atom": 0.7}]}, "ground_state": {"method": "r²SCAN", "program": "dft", "energy_above_hull_meV_per_atom": 58}, "notes_on_the_results": {"notes": ["By their coarse meshes of k-points, the list's energies can be several meV off.", "The magnetic order is undecided, since the lowest states are too close to rank with confidence. One of them has a net moment of 0.7 μB per formula unit, and the values are for another. Spins are parallel out to 3.96 Å, and opposed in half of the Nb1–Nb1 pairs at 5.58 Å and in half at 6.85 Å. The spins form alternating (110) layers, 5.6 Å apart. DFT often gives a metal weak moments that the real one lacks, so this one's may not be real.", "This is the lowest state found from seven collinear starts. The list's distances and energies, per magnetic atom, are from rougher runs with fewer k-points, on the structure relaxed from parallel spins. With the two compared states relaxed and with the full k-points, this state lies 3.0 meV per magnetic atom below parallel spins. The list leaves out further states, from +3.0 up. The atoms that count as magnetic here are 1/3 of the Nb."]}}